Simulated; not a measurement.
{"series": "CH4* → CH3* + H* on Ir(111)", "what_changes": "the layer that covers the face", "about": "These values are gathered from the members' own records, and the series may have further members that aren't given here. A pair of members is compared in the methods that have both. The methods disagree on it if two put it in opposite orders, each by more than any stated margin, and it's otherwise too close to tell if one is within that margin. Signs are counted likewise. A percentage is null where the mean size is within the margin. Agreement between methods doesn't show that they're right.", "quantities": [{"quantity": "the top above the free molecule, in eV", "methods_and_checks": ["Plane-wave PAW DFT. rev-vdW-DF2 made the structures and vibrations, from starts that learned potentials proposed, and r²SCAN+rVV10, optB88-vdW and RPBE are single points on those structures. optB88-vdW is close kin to rev-vdW-DF2, so their agreement shows little. RPBE has no dispersion, so it binds large fragments too weakly, to the slab and to each other. A star marks what is adsorbed. Energies are electronic, with no zero-point energy unless they say so. PET-MAD ran with D3 dispersion. A covered cell keeps its whole layer, and no barrier to getting through that is counted. Against 15 barriers of small molecules on Ru, Rh, Ir and NiAl, derived from measurements (three are those of functionals that match molecular beams, one of them RPBE), the mean absolute error was 0.41 eV (46% of the mean size) in rev-vdW-DF2, 0.50 (55%) in r²SCAN+rVV10, 0.35 (39%) in optB88-vdW and 0.16 (18%) in RPBE. On average rev-vdW-DF2 put the 7 from the gas 0.56 eV (77%) too low, the 5 splittings on the surface 0.29 eV (31%) too low and the 3 recombinations 0.28 eV (22%) too high. In rev-vdW-DF2, 29 differences between them of over 0.2 eV (0.87 on average) were 58% off, and 86% had the right sign. So rev-vdW-DF2 missed our pass mark (0.2 eV and 25%, with differences under 50% off and 85% right in sign). RPBE met it. Trends between faces are barely tested. No measured case had a halogen, a precursor or a large ligand, or was on Mo or a silicide. That check is of clean faces. Among spectators only two values were checked, water's binding among O on Ru and CO's barrier to burning among O on Rh (with 0.44 of a layer, against the measured 0.5), and the mean absolute error was 0.18 eV (20% of the mean size) in rev-vdW-DF2, 0.33 (37%) in r²SCAN+rVV10, 0.18 (21%) in optB88-vdW and 0.27 (30%) in RPBE. These are too few for a pass."], "members": [{"member": "none", "rev-vdW-DF2": 0.45, "r²SCAN+rVV10": 0.31, "optB88-vdW": 0.51, "RPBE": 1.0}, {"member": "CH3C*, 6 in the cell, or 5.8 a nm²", "rev-vdW-DF2": 0.74, "r²SCAN+rVV10": 0.62, "optB88-vdW": 0.8, "RPBE": 1.49}, {"member": "I*, 6 in the cell, or 5.8 a nm²", "rev-vdW-DF2": 0.66, "r²SCAN+rVV10": 0.51, "optB88-vdW": 0.7, "RPBE": 1.44}, {"member": "CH*, 8 in the cell, or 7.8 a nm²", "rev-vdW-DF2": 0.89, "r²SCAN+rVV10": 0.78, "optB88-vdW": 1.0, "RPBE": 1.68}, {"member": "CH3*, 8 in the cell, or 7.8 a nm²", "note": "Its own record lists doubts.", "rev-vdW-DF2": 1.67, "r²SCAN+rVV10": 1.45, "optB88-vdW": 1.83, "RPBE": 2.72}], "agreement": {"margin": 0.05, "all methods but RPBE": {"on_each_member's_sign": {"agree": 5, "disagree": 0}, "on_each_pair's_order": {"agree": 10, "disagree": 0}}, "all methods": {"on_each_member's_sign": {"agree": 5, "disagree": 0}, "on_each_pair's_order": {"agree": 9, "disagree": 0, "too_close_to_tell": 1}}, "r²SCAN+rVV10 against rev-vdW-DF2": {"on_each_member's_sign": {"agree": 5, "disagree": 0}, "on_each_pair's_order": {"agree": 10, "disagree": 0}, "mean_difference": -0.148, "mean_absolute_difference_as_percent_of_the_mean_size": 16.8, "mean_absolute_difference_in_changes_between_members_as_percent_of_their_mean_size": 9.4}, "optB88-vdW against rev-vdW-DF2": {"on_each_member's_sign": {"agree": 5, "disagree": 0}, "on_each_pair's_order": {"agree": 10, "disagree": 0}, "mean_difference": 0.086, "mean_absolute_difference_as_percent_of_the_mean_size": 9.8, "mean_absolute_difference_in_changes_between_members_as_percent_of_their_mean_size": 10.9}, "RPBE against rev-vdW-DF2": {"on_each_member's_sign": {"agree": 5, "disagree": 0}, "on_each_pair's_order": {"agree": 9, "disagree": 0, "too_close_to_tell": 1}, "mean_difference": 0.784, "mean_absolute_difference_as_percent_of_the_mean_size": 88.9, "mean_absolute_difference_in_changes_between_members_as_percent_of_their_mean_size": 39.0}}}]}